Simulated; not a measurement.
{"formula": "LuAgO2", "space_group": "P6_3/mmc", "property": "effective masses", "method": {"name": "r²SCAN without spin–orbit coupling or phonons, as the bare bands' conductivity masses, averaged over each edge's carriers at 300 K", "program": "The DFT code and BoltzTraP2 26.3.1", "known_error": "In our tests against HSE06 with spin–orbit coupling, r²SCAN's mean masses were 8% off for the electrons of 12 semiconductors and 13% off for the holes of nine, which were mostly too light."}, "notes": ["A carrier's mass is the harmonic mean over directions.", "The distance to the next band is the least at one k-point, among the states within 0.1 eV of the edge.", "r²SCAN puts lutetium's filled 4f level too high, so it may form the valence top here or mix into it, where a real crystal's doesn't.", "The remaining notes are on the crystal's structure and ground state.", "r²SCAN puts Cu's and Ag's filled d levels too high, so such a compound's gap is typically 0.8 to 1.5 eV too narrow, and can close."], "values": {"electron_mass_mₑ": 0.55, "electron_masses_by_direction_mₑ": {"in the ab plane": 0.83, "along c": 0.32}, "electron_density_of_states_mass_mₑ": 0.59, "effective_density_of_conduction_states_at_300_K_per_cm3": 1.1e+19, "conduction_bottom_at": "Γ", "distance_to_the_next_conduction_band_eV": 1.23, "hole_mass_mₑ": 2.1, "hole_masses_by_direction_mₑ": {"in the ab plane": 1.7, "along c": 3.7}, "hole_density_of_states_mass_mₑ": 7.5, "effective_density_of_valence_states_at_300_K_per_cm3": 5.2e+20, "valence_top_at": "M", "distance_to_the_next_valence_band_eV": 0.0}, "structure": {"cell": {"a": 3.4, "c": 12.464}, "sites": [["Ag", "2c", "1/3", "2/3", 0.25], ["Lu", "2a", 0, 0, 0], ["O", "4f", "1/3", "2/3", 0.0841]], "relaxed_in": "r²SCAN", "starting_structure": "a calculated one from the Open Quantum Materials Database"}, "ground_state": {"method": "r²SCAN", "program": "dft", "energy_above_hull_meV_per_atom": 0, "magnetic_order": "none"}, "run_times": {"this_property": ["r²SCAN single point with band energies, 3 runs (8 atoms, 98 k-points): from 12 s (bands at 57 k-points) to 33 s (bands at 192 k-points) on 4 vCPUs (Intel Xeon), summing to 59 s.", "r²SCAN single point with band energies, 3 runs (8 atoms, 98 k-points): from 7 s (bands at 320 k-points) to 15 s (bands at 238 k-points) on 16 vCPUs (Intel Xeon), summing to 34 s.", "BoltzTraP2, band interpolation and Boltzmann transport (8 atoms, 5 bands, 484 irreducible k-points): 50 s on 4 vCPUs (AMD EPYC).", "Together these used 16 vCPU-minutes."]}}